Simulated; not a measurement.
{"formula": "Fe3Ir2Pt", "space_group": "P4/mmm", "property": "electric field gradients and quadrupole couplings", "method": {"name": "r²SCAN", "program": "dft", "known_error": "These runs use the DFT code's usual PAW data, as the ground state did."}, "notes": ["The gradients are for atoms at rest. Vzz is the tensor's principal value of largest size. A coupling is the size of eQVzz/h, for the isotope's tabulated quadrupole moment Q (Stone, IAEA, INDC(NDS)-0833, 2021). A site's number counts its element's sites in the structure's order.", "Spin–orbit coupling is left out, which can move the gradients at and beside Ir and Pt. In our tests it moved some heavy elements' by next to nothing, and Bi's in Bi₂Se₃ by over half.", "We haven't compared a gradient at Pt with measurement, so the known error doesn't cover it.", "The gradients are those of the magnetic state, whose order, uneven filling of the orbitals or slight distortion can give a site a gradient or an asymmetry that the structure's symmetry forbids. Where it makes a site's atoms differ, the largest is given. An NQR line leaves out the hyperfine field of that order, which would split it.", "The remaining notes are on the crystal's structure and ground state.", "r²SCAN can give a metal moments that are too large, or that the real one lacks, and can choose the wrong order."], "caution": "Some of these results are doubtful; see the notes after them.", "values": {"sites": {"Fe1": {"Vzz_1e21_V_per_m2": -0.66, "asymmetry": 0.0}, "Fe2": {"Vzz_1e21_V_per_m2": -0.41, "asymmetry": 0.0}, "Ir": {"Vzz_1e21_V_per_m2": 9.83, "asymmetry": 0.0, "Vzz_axis": "along c", "isotope": "191Ir", "quadrupole_coupling_size_MHz": 194, "highest_NQR_line_MHz": 97.0}, "Pt": {"Vzz_1e21_V_per_m2": 8.8, "asymmetry": 0.0}}}, "structure": {"cell": {"a": 2.792, "c": 10.407}, "sites": [["Fe", "1a", 0, 0, 0], ["Fe", "2g", 0, 0, 0.3254], ["Ir", "2h", 0.5, 0.5, 0.1652], ["Pt", "1d", 0.5, 0.5, 0.5]], "relaxed_in": "r²SCAN", "starting_structure": "a calculated one from the Alexandria database"}, "ground_state": {"method": "r²SCAN", "program": "dft", "energy_above_hull_meV_per_atom": 0, "magnetic_order": "antiferromagnetic"}, "notes_on_the_results": {"notes": ["By Löwdin's projections in the DFT code, Ir's d orbitals hold 8.10 electrons, and dxy + dx²−y² − (dxz + dyz)/2 − dz² is −0.11, with z along the axis of Vzz. These counts move charge from anions to cations, so they compare only between sites with like neighbours, and to about 0.03 electron. A positive imbalance makes Vzz more positive, but uneven p orbitals, which aren't counted, often outweigh it.", "The gradient at Pt is what is left of large parts that cancel.", "The gradient at Ir is less sure than the known error says.", "At Fe1, Fe2 and Pt, a coarser mesh of k-points may change the gradient by up to a quarter, or by 0.04 × 10²¹ V/m² where it is small."]}, "run_times": {"this_property": ["r²SCAN single point with electric field gradients (12 atoms, 1,152 k-points, spin-polarised): 2.2 min on 16 vCPUs (Intel Xeon).", "r²SCAN single point with electric field gradients on a coarser k-mesh as a check (12 atoms, 675 k-points, spin-polarised): 2.0 min on 4 vCPUs (Intel Xeon).", "r²SCAN single point (12 atoms, 675 k-points, spin-polarised): 20 s on 16 vCPUs (AMD EPYC).", "Together these used 48 vCPU-minutes."]}}